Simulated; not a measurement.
{"formula": "Ti2Ta3Nb", "space_group": "P2_1/m", "property": "magnetic ground state among collinear orders", "method": {"name": "r²SCAN", "program": "dft", "known_error": "On metals with no moment on V to Ni or in an f shell in our tests, it told rightly whether a magnet has a net moment or is an antiferromagnet in 4 of 7, gave moments to 7 of 18 that have no magnetic order, and made weak magnets' moments several times too large. Its competing phases and elements may have used any of our builds. Put on one zero, their energies agreed within 0.13 meV per atom in nine of ten, but about one magnetic run in fifty ended in another state."}, "notes": ["The moments are spins alone, and a site's is that within a sphere whose radius is about 0.4 of its atom's shortest bond.", "A label such as Ti1 counts that element's sites, in the structure's order.", "The values with spin–orbit coupling rest on a further run, with no atom moved and the spins started along c. All the others leave it out.", "r²SCAN can give a metal moments that are too large, or that the real one lacks, and can choose the wrong order."], "caution": "Some of these results are doubtful; see the notes after them.", "structure": {"cell": {"a": 6.588, "b": 4.649, "c": 7.193, "beta": 103.86}, "sites": [["Ti", "2e", 0.0418, 0.25, 0.1634], ["Ti", "2e", 0.3784, 0.25, 0.5048], ["Ta", "2e", 0.208, 0.25, 0.8277], ["Ta", "2e", 0.5402, 0.25, 0.167], ["Ta", "2e", 0.8733, 0.25, 0.4962], ["Nb", "2e", 0.7092, 0.25, 0.8373]], "relaxed_in": "r²SCAN", "starting_structure": "a calculated one from the Alexandria database"}, "values": {"magnetic_order": "antiferromagnetic", "kind_of_order_is_decided_in_this_method": true, "net_moment_μB_per_formula_unit": 0.0, "site_moments_μB": {"Ti1": [0.82, -0.82], "Ti2": [0.69, -0.69], "Ta1": [0.1, -0.1], "Ta2": [0.17, -0.17], "Ta3": [0.11, -0.11], "Nb": [0.04, -0.04]}, "with_spin_orbit": {"sizes_of_spin_moments_μB": {"Ti": {"from": 0.67, "to": 0.81}, "Ta": 0.13}}, "without_it_on_the_same_k_points": {"sizes_of_spin_moments_μB": {"Ti": {"from": 0.68, "to": 0.82}, "Ta": 0.13}}, "list_of_orders": [{"order": "the ground state's order (spins opposed in none of the Ti2–Ti2 pairs at 2.83 Å, all of the Ti1–Ti1 pairs at 3.34 Å, none of the Ti1–Ti2 pairs at 4.65 Å and none of the Ti1–Ti1 pairs at 5.45 Å)", "energy_meV_per_magnetic_atom": -1.3}, {"order": "parallel spins", "energy_meV_per_magnetic_atom": 0}, {"order": "spins opposed in none of the Ti2–Ti2 pairs at 2.83 Å, half of the Ti1–Ti1 pairs at 3.34 Å, none of the Ti1–Ti2 pairs at 4.65 Å and none of the Ti1–Ti1 pairs at 5.45 Å", "energy_meV_per_magnetic_atom": 1.4}, {"order": "spins opposed in all of the Ti2–Ti2 pairs at 2.83 Å, all of the Ti1–Ti1 pairs at 3.34 Å, none of the Ti1–Ti2 pairs at 4.65 Å and none of the Ti1–Ti1 pairs at 5.45 Å (0.2 μB on Nb)", "energy_meV_per_magnetic_atom": 6.5}]}, "ground_state": {"method": "r²SCAN", "program": "dft", "energy_above_hull_meV_per_atom": 62}, "notes_on_the_results": {"notes": ["By their coarse meshes of k-points, the list's energies can be several meV off.", "Spins are parallel out to 2.89 Å, and opposed in all of the Ti1–Ti1 pairs at 3.26 Å and in none of the Ti1–Ti2 pairs at 4.62 Å. The spins form (001) layers 2.4 Å apart, three up and three down.", "This is the lowest state found from 27 collinear starts. The list's distances and energies, per Ti, are from rougher runs with fewer k-points, on the structure relaxed from parallel spins. With the two compared states relaxed and with the full k-points, this state lies 9.2 meV per Ti below parallel spins. The list leaves out further states, from +10.0 up."]}}